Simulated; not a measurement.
{"formula": "BaRhPF", "space_group": "P4/nmm", "property": "orbital make-up of the electronic states", "method": {"name": "r²SCAN, with Löwdin's projections of the states", "program": "our DFT code", "known_error": "In our tests on 61 crystals, our DFT code and VASP agreed within 0.05 eV on a centre and 1 point on a share nine times in ten, but another choice of orbitals often changes a share by 10 to 60% of itself, and typically moves a centre by 0.1 eV, or by 0.3 for an early metal's d and 0.7 for a metal's p."}, "notes": ["Our DFT code projects the states on free atoms' orbitals, made orthogonal by Löwdin's method, and our own script averages over energy, so counts and shares are approximate.", "A shell's centre is the mean energy of the middle 80% of its filled states, over all its element's atoms, and its marks are the means around their 10% and 90% points. Its count includes its share of the bonds, so a formally empty shell has one too.", "What a shell has below the lowest energy that is counted, as in the 2s bands of N, O and F, is left out, so its count can be short.", "Energies are from the Fermi level, and states are counted down to −12 eV, or −17 for Ba 5p. A shell may have gaps between its marks, so its centre is a mean and needn't be a level. Weight in a distant band can pull a mark far out, and the centre too.", "Densities of states are of both spins, and are converged to about 5%, except beside narrow peaks and in dips. Those at the Fermi level are averaged over about 0.1 eV, so beside a steep edge they take in its tail.", "The rest of the states lies in shells that aren't named, such as most elements' outer s, or in no orbital, as between the atoms. Most metals' empty p shells aren't projected on, so their neighbours' counts and shares take in part of that weight.", "The empty d shell of Ba is projected on for the shares, and not for the counts.", "The d shell of Ba is wide enough to take in part of the neighbours' states, so its weight at the Fermi level can be too high.", "These states are calculated without spin–orbit coupling, which would split Ba 5p."], "caution": "The crystal's structure or ground state is in some doubt; see the notes after the results.", "structure": {"origin_choice": 2, "cell": {"a": 4.093, "c": 9.363}, "sites": [["Ba", "2c", 0.25, 0.25, 0.3268], ["Rh", "2a", 0.75, 0.25, 0], ["P", "2c", 0.25, 0.25, 0.8744], ["F", "2b", 0.75, 0.25, 0.5]], "relaxed_in": "r²SCAN", "starting_structure": "a calculated one from the Alexandria database"}, "values": {"filled_shells": {"Ba 5p": {"electrons_per_atom": 5.9, "centre_eV": -13.85, "lower_mark_eV": -14.2, "upper_mark_eV": -12.4}, "Rh 4d": {"electrons_per_atom": 8.3, "centre_eV": -3.67, "lower_mark_eV": -6.0, "upper_mark_eV": -1.6}, "P 3p": {"electrons_per_atom": 3.8, "centre_eV": -4.36, "lower_mark_eV": -6.2, "upper_mark_eV": -1.2}, "F 2p": {"electrons_per_atom": 5.6, "centre_eV": -6.47, "lower_mark_eV": -6.9, "upper_mark_eV": -5.9}}, "states_at_the_fermi_level_per_eV_per_atom": 0.3, "mean_states_per_eV_per_atom_in_ranges_from_the_fermi_level": {"−1.5 to 0 eV": 0.22, "−0.3 to 0 eV": 0.35, "0 to 0.3 eV": 0.44, "0 to 1.5 eV": 0.45}, "shares_at_the_fermi_level_percent": {"Rh 4d": 48, "P 3p": 29, "Ba 5d": 14, "F 2p": 1, "the rest": 8}, "states_at_the_fermi_level_per_eV_per_atom_of_its_element": {"Ba 5d": 0.17, "Rh 4d": 0.58, "P 3p": 0.36, "F 2p": 0.009}}, "ground_state": {"method": "r²SCAN", "program": "our DFT code", "energy_above_hull_meV_per_atom": 9, "magnetic_order": "ferromagnetic", "kind_of_order_is_decided_in_this_method": false}, "notes_on_the_results": {"notes": ["Within 1.5 eV of the Fermi level the density of states, per eV and atom and averaged over about 0.1 eV, is highest (0.60) at +0.60 eV. It stays above half of that from −0.38 to +1.28 eV. Within 1.5 eV of the Fermi level it is lowest (0.10) at −0.90 eV.", "The remaining notes are on the crystal's structure and ground state.", "The magnetic order is undecided, since the lowest states are too close to rank with confidence. DFT often gives a metal weak moments that the real one lacks, so this one's may not be real."]}, "run_times": {"this_property": ["Our DFT code, r²SCAN single point with density of states, 2 runs (8 atoms, 324 k-points, 1,792-point k-mesh for the density of states, spin-polarised): 28 to 30 s each on 16 vCPUs (AMD EPYC).", "Of these, the runs added for the analysis of the shells (methods run: r²SCAN) used 8.0 vCPU-minutes.", "Of these, the runs added for the analysis of the Fermi level (methods run: r²SCAN) used 7.5 vCPU-minutes.", "A calculation may also rest on runs that weren't added for it."]}}